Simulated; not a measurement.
{"property": "adsorption energy", "adsorbate": "ZnEt2", "adsorbate_name": "diethylzinc", "adsorbate_formula": "C4H10Zn", "surface": "bare Cu(110)", "series": ["Adsorption of ZnEt2 on bare Cu, changing the face"], "definition": "The energy of the slab with one adsorbate, less those of the relaxed clean slab and the free adsorbate, so that a negative one means binding. It has no zero-point, thermal or spin–orbit term.", "method": "Plane-wave PAW DFT, with a dipole correction and Gaussian smearing of 0.2 eV, extrapolated to none. r²SCAN+rVV10 relaxed the slabs at a cutoff of 570 eV with a shifted 2×2 mesh, and their energies are single points with a shifted 4×4 mesh. rev-vdW-DF2 and vdW-DF2 each relaxed the lowest structure and its references again, with no search of its own (so a looser form may be lower in it) and with the slab scaled to its own lattice, at 510 eV (570 for vdW-DF2). The free adsorbate is in a box, at Γ with 0.01 eV of smearing, relaxed from a conformer that the learned potential OrbMol chose. The DFT code's cutoffs are the middle of a smooth edge, and its single points have its search for lower electronic states. The slab's runs have no spin.", "slab": "The slab was cut from the bulk crystal, with 6 atomic layers. The lowest 2 are held at the bulk's places. Its cell has 72 Cu, and one adsorbate on one side, which is 0.93 per nm².", "search": "The learned potential PET-MAD with D3 and another learned potential proposed poses from 240 starts and 48 further moves. DFT took a few steps in 10 trials, and went on to relax 4. The search was for the whole molecule, and didn't look for its reactions, whose products may lie much lower. Starts were put in contact, so a barrier may lie between the gas and a structure here.", "known_errors": "Against 16 measured energies of NH₃ and small organic molecules on Cu, Ag, Au and Pt, r²SCAN+rVV10 failed our check. It missed them by 0.22 eV on average (31% of their mean), always binding too strongly, and changes between like cases by 0.22 eV (42%). The other methods' errors in the energies were 11% in rev-vdW-DF2, 34% in vdW-DF2 and 55% in RPBE (4 cases). None of those adsorbates had Zn. Against the RPA on its own structures, on Cu, Ru, Mo and TiN, r²SCAN+rVV10 bound molecules more strongly by 0.42 eV on average (44%, in 38 cases), and atoms and radicals by 0.45 eV (12%, in 17). rev-vdW-DF2 did so by 21% and 13%. In 70 random cases, two searches that were at least as thorough as this one differed by over 0.05 eV in five (by up to 1.2 eV, or about 50%), and in a sixth only one of them found a minimum with the molecule whole. So a lower structure is missed in a few per cent or more. In 25 cases, 1.3 to 2 times the area moved the energy by 0.02 eV on average (1%), and 0.19 at most. On ten metallic faces two more held layers moved CO's and O's energies by 0.06 eV on average (2%), and by 0.13 at most.", "adsorption_energy_eV": {"r²SCAN+rVV10": -2.02, "rev-vdW-DF2": -1.43, "vdW-DF2": null}, "why_null": {"vdW-DF2": "It didn't keep this form in that functional. It is split into C2H5Zn (bonded to the surface's Cu) and C2H5 (bonded to the surface's Cu). Within the adsorbate 1 Zn–C bond opened."}, "agreement": "The 2 functionals agree on the sign. They span 0.59 eV, or 29% of r²SCAN+rVV10's value.", "log10_of_the_desorption_rate_per_s": {"about": "Only an estimate, which takes the binding energy for the barrier. Its prefactor of 1e16 per second is assumed, and could be off by two or three powers of ten. Each 0.1 eV of error in the energy is about another, and r²SCAN+rVV10 mostly binds too strongly, so the true rate is probably higher, and may lie outside the range. A reaction may come first.", "150 °C": {"r²SCAN+rVV10": -8, "range_over_the_functionals": [-8, -1]}, "300 °C": {"r²SCAN+rVV10": -2, "range_over_the_functionals": [-2, 3]}}, "in_r²SCAN+rVV10": {"geometry": {"about": "A bond here is a distance within 0.4 Å of the sum of two covalent radii, or 0.3 Å with H.", "binding": "Its Zn is bonded to 5 Cu of the surface; 2 of its C are each bonded to 1 Cu of the surface.", "bonds_to_the_surface": {"adsorbate Zn (which had bonds to 2 C) to surface Cu": {"ang": [2.44, 2.44, 2.49, 2.59, 2.59], "bond_index_ICOBI": [0.09, 0.09, 0.11, 0.08, 0.08]}, "adsorbate C (which had bonds to 1 C, 2 H and 1 Zn) to surface Cu": {"ang": [2.24, 2.24], "bond_index_ICOBI": [0.17, 0.17]}}, "height_of_its_lowest_Zn_over_the_outermost_Cu_ang": 1.26, "its_most_changed_bonds_free_and_adsorbed_ang": {"Zn–C": [[1.93, 2.079], [1.93, 2.079]], "C–H": [[1.096, 1.107], [1.096, 1.107], [1.092, 1.095], [1.092, 1.095]]}, "angles_free_and_adsorbed_deg": {"at its bonded Zn": [[179.8], [118.6]]}, "largest_move_in_the_slab_but_for_H_ang": {"Cu": 0.13}, "shortest_distance_to_its_periodic_images_ang": 4.04}, "parts_of_the_energy_eV": {"straining_the_slab": 0.14, "straining_the_adsorbate": 1.07, "between_its_periodic_images_without_the_slab": 0.0, "joining_the_two_in_those_shapes": -3.23}, "rVV10's_term_within_the_whole_eV": -0.59, "bader_charges_e": {"net_on_the_adsorbate's_atoms": -0.1, "at_its_closest_bonds_before_and_after": {"adsorbate Zn (which had bonds to 2 C)": [0.78, 0.62], "adsorbate C (which had bonds to 1 C, 2 H and 1 Zn)": [-0.31, -0.35], "surface Cu": [-0.01, 0.15]}}, "dipole_of_the_free_adsorbate_debye": 0.04, "work_function_clean_and_covered_eV": [4.53, 4.0], "d_band_centre_of_the_clean_site_from_the_fermi_level_eV": {"Cu": -2.43}, "other_relaxed_structures": [{"binding": "Its Zn is bonded to 5 Cu of the surface; 2 of its C are each bonded to 1 Cu of the surface.", "closest_bonds": ["adsorbate Zn (which had bonds to 2 C) to surface Cu, 2.41 Å", "adsorbate Zn (which had bonds to 2 C) to surface Cu, 2.47 Å"], "energy_from_the_same_zero_eV": -1.98}, {"binding": "Its Zn is bonded to 2 Cu of the surface.", "closest_bonds": ["adsorbate Zn (which had bonds to 2 C) to surface Cu, 2.43 Å", "adsorbate Zn (which had bonds to 2 C) to surface Cu, 2.43 Å"], "energy_from_the_same_zero_eV": -1.37}], "structure": {"about": "In Å, from the slab's nearest atom, with z along the outward normal.", "cell_ang": [[10.07, 0.0, 0.0], [0.0, 10.681, 0.0], [0.0, 0.0, 30.0]], "adsorbate": ["Zn -1.22 1.77 1.14", "C 1.04 1.04 2.88", "C -0.14 0.35 2.21", "H 1.40 0.48 3.74", "H 1.88 1.16 2.18", "H 0.78 2.05 3.23", "H -0.96 0.15 2.91", "H 0.15 -0.68 1.90", "C -3.50 2.47 2.86", "C -2.32 3.18 2.21", "H -3.25 1.46 3.20", "H -3.87 3.03 3.73", "H -4.34 2.36 2.16", "H -2.62 4.20 1.90", "H -1.51 3.37 2.92"], "nearest_atoms_of_the_slab": ["Cu 0.00 0.00 0.00", "Cu -2.45 3.54 0.00", "Cu -1.22 1.77 -1.34", "Cu 0.08 3.58 -0.17", "Cu -2.52 -0.04 -0.17", "Cu -5.02 3.56 -0.14", "Cu 2.57 -0.02 -0.14", "Cu -5.00 -0.02 -0.13", "Cu 2.56 3.56 -0.13", "Cu 1.30 1.76 -1.26", "Cu -3.75 1.78 -1.26", "Cu 1.28 -1.78 -1.25", "Cu -3.73 5.31 -1.25", "Cu 0.04 -3.58 -0.13", "Cu -2.48 7.12 -0.13", "Cu -1.22 -1.80 -1.28", "Cu -1.23 5.34 -1.28"]}}, "as_the_other_functionals_relaxed_it": {"rev-vdW-DF2": {"lattice_longer_by_percent": 1.3, "bond_from_its_Zn_to_Cu_ang": 2.47}}, "orbital_levels_from_the_vacuum_eV": {"about": "An empty level within 1.2 eV of the vacuum is left out.", "r²SCAN+rVV10": {"free_adsorbate": {"highest_filled": -5.64}}}, "runs_below": "They are those on the slab with its adsorbate, and any that ran out of memory. The references' had like inputs, and are left out with their warnings. The first steps were stopped after six on purpose, which the DFT code can call a failure.", "run_times": ["run in the DFT code that needed more memory: 34 s on 8 vCPUs (AMD EPYC).", "relaxations with a learned potential, and not DFT (87 atoms): 17 s on one shared H100.", "search for poses with the learned potential PET-MAD-S 1.6.0 and D3 (87 atoms): 1,842 s on 16 vCPUs (AMD EPYC).", "r²SCAN+rVV10 first steps from several poses in the DFT code, 3 runs (87 atoms): 1,056 to 1,254 s each on 8 vCPUs (AMD EPYC, Intel Xeon).", "r²SCAN+rVV10 relaxation, 4 runs (87 atoms): 102 to 147 s each on 8 vCPUs (AMD EPYC).", "r²SCAN+rVV10 single point, 4 runs (87 atoms): 264 to 1,275 s each on 16 vCPUs (AMD EPYC, Intel Xeon).", "rev-vdW-DF2 relaxation (87 atoms): 665 s on 8 vCPUs (Intel Xeon).", "rev-vdW-DF2 single point (87 atoms): 107 s on 16 vCPUs (AMD EPYC).", "vdW-DF2 relaxation (87 atoms): 2,202 s on 8 vCPUs (Intel Xeon).", "vdW-DF2 single point (87 atoms): 126 s on 16 vCPUs (AMD EPYC)."]}